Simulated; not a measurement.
{"formula": "ThCu2P2", "space_group": "P-3m1", "property": "Bader charges", "method": {"name": "r²SCAN, with Bader's analysis of the density", "program": "our DFT code", "known_error": "In our tests on over 100 crystals, our DFT code's and VASP's mean charges of an element differed by 0.01 e in the median, and by about 0.3 e at most, in perchlorates, where our DFT code's match a calculation with all the electrons."}, "notes": ["A Bader charge is not an oxidation state: in a salt it's usually smaller, and in an alloy it also counts how the atoms share the space.", "Our own script averages the atoms' charges, and gives any maximum of the density on a bond between two like atoms of a non-metal or metalloid to those atoms.", "The values leave out spin–orbit coupling.", "The remaining notes are on the crystal's structure and ground state.", "A real form can lie above another if it is made at high pressure or temperature. DFT can also misrank two forms, as r²SCAN puts rutile above anatase, and hcp Co above bcc."], "caution": "The crystal's structure or ground state is in some doubt; see the notes after the results.", "values": {"mean_charges_e": {"Th": 1.97, "Cu": 0.25, "P": -1.23}, "mean_basin_volumes_Å3": {"Th": 20.8, "Cu": 13.5, "P": 21.2}}, "structure": {"cell": {"a": 4.008, "c": 6.491}, "sites": [["Th", "1a", 0, 0, 0], ["Cu", "2d", "1/3", "2/3", 0.3642], ["P", "2d", "1/3", "2/3", 0.7312]], "relaxed_in": "r²SCAN", "starting_structure": "a measured one from the Crystallography Open Database"}, "ground_state": {"method": "r²SCAN", "program": "our DFT code", "energy_above_hull_meV_per_atom": 27, "magnetic_order": "none"}, "notes_on_the_results": {"notes": ["The remaining notes are on the crystal's structure and ground state.", "The crystal lies 27 meV per atom above another structure of this formula, one from Alexandria in space group Pnma.", "In r²SCAN, a gap as narrow as this crystal's is often half the real one, or less."]}, "run_times": {"this_property": ["Our DFT code, r²SCAN single point with Bader charges (5 atoms, 450 k-points): 10 s on 4 vCPUs (AMD EPYC)."]}}